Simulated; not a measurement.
{"formula": "CuCrTiS4", "space_group": "Cm", "property": "refractive index and optical absorption", "method": {"name": "r²SCAN by independent particles, moved to HSE06's gap, without excitons, local fields, phonons or spin–orbit coupling", "program": "dft", "known_error": "We have no test on magnets, and in our tests on 54 other crystals with direct gaps over 1.2 eV, it missed the refractive index measured below the gap by 3% on average."}, "notes": ["HSE06 can open a false gap in a magnetic chalcogenide, pnictide or intermetallic compound of V, Cr, Fe, Co or Ni that is really a metal, or make a real gap far too wide: in one of our tests three times the measured one.", "The onsets share the error of HSE06's gap. In our tests on 44 magnetic insulators of 3d metals, HSE06 missed the measured gap, mostly an edge of absorption, by 0.7 eV on average, and was usually too wide.", "The remaining notes are on the crystal's structure and ground state.", "r²SCAN can choose the wrong magnetic order, or give one to a crystal that really has none."], "caution": "Some of these results are doubtful; see the notes after them.", "values": {"refractive_index_at_long_wavelengths": 4.19, "electronic_permittivity": 17.6, "refractive_index_at_589_nm": 3.08, "refractive_index_at_589_nm_by_polarisation": {"at 28° from a": 2.92, "at 56° from c": 3.2, "along b": 3.16}, "birefringence_at_long_wavelengths": 0.588, "birefringence_at_589_nm": 0.284, "abbe_number": null, "onset_of_direct_absorption_at_1_per_μm_eV": 0.61, "onset_above_band_gap_eV": 0.01, "onset_of_direct_absorption_at_10_per_μm_eV": 1.06, "direct_absorption_at_589_nm_per_μm": 33, "efficiency_of_an_ideal_solar_cell_0.5_μm_thick_by_direct_absorption_percent": 18.7}, "structure": {"cell": {"a": 12.937, "b": 3.458, "c": 5.938, "beta": 117.42}, "sites": [["Cu", "2a", 0, 0, 0], ["Cr", "2a", 0.2571, 0, 0.2693], ["Ti", "2a", 0.7455, 0, 0.7231], ["S", "2a", 0.1238, 0, 0.4528], ["S", "2a", 0.367, 0, 0.0349], ["S", "2a", 0.6376, 0, 0.9796], ["S", "2a", 0.8772, 0, 0.548]], "relaxed_in": "r²SCAN", "starting_structure": "a calculated one from the Alexandria database"}, "ground_state": {"method": "r²SCAN", "program": "dft", "energy_above_hull_meV_per_atom": 80, "magnetic_order": "antiferromagnetic"}, "notes_on_the_results": {"notes": ["Every transition is moved up by 0.35 eV, which makes the least direct gap 0.60 eV, as in HSE06. That is also its band gap.", "The transition across r²SCAN's least direct gap is weak: its Kane energy 2|p|²/m is 0.11 eV, as a mean over polarisations. The first transition at that point whose mean Kane energy is 1 eV or more lies 2.39 eV higher.", "Some polarisation reaches 1 per μm at 0.60 eV, and at 0.84 eV all of them do, a spread of 0.24 eV. The first polarisation lies at 57° from a and the last at 22° from a, 79° apart.", "Up to 8 eV, the mean ε₂, smoothed by 0.1 eV, has peaks of 15 at 1.4 eV, 12 at 2.4 eV and 11 at 3.6 eV.", "Light of 589 nm lies above the direct gap, so the index there is the real part of a complex one, which we haven't tested and which can change fast with the wavelength. The mean index doesn't rise from 656 nm to 486, where it is 3.47 and 3.01, so it has no Abbe number.", "Sunlight (AM1.5G) offers 62.2 mA/cm² above the band gap of 0.60 eV, of which a film 500 nm thick on a mirror, with no reflection at its front, absorbs 61.5. With only the radiative loss of a perfect absorber with that gap, a film's efficiency would be 18.7%. That is as uncertain as the absorption near the edge.", "The shift exceeds the gap that it corrects, so the strength of the absorption near the edge is uncertain. Where that absorption is strong, the index is uncertain too, even at long wavelengths. In a magnet one shift for all transitions is crude, and those within an ion's own shell, which colour many such crystals, are missing.", "The remaining notes are on the crystal's structure and ground state.", "The crystal lies 80 meV per atom above another structure of this formula, one from the Materials Project in space group Imma.", "Calculated moments can open a gap as narrow as this crystal's in one that is really a metal, as r²SCAN's do in TaSe₂, though a real gap may also be wider."]}, "run_times": {"this_property": ["HSE06 single point with band energies, 2 runs (14 atoms, 36 k-points, spin-polarised): 38 s (bands at 6 k-points) and 56 s (bands at 5 k-points) on 16 vCPUs.", "PBEsol+U single point (14 atoms, 24 k-points, spin-polarised): 15 s on 4 vCPUs (Intel Xeon).", "HSE06 single point (14 atoms, 36 k-points, spin-polarised): 36 s on 16 vCPUs (Intel Xeon).", "r²SCAN single point with independent-particle optics (14 atoms, 288 k-points, 137 bands, k·p interpolation between the k-points, spin-polarised): 2.4 min on 16 vCPUs (Intel Xeon).", "r²SCAN single point with independent-particle optics (14 atoms, 288 k-points, 1 k-point for the optics, 37 empty bands, spin-polarised): 2.0 min on 16 vCPUs (Intel Xeon).", "Together these used 1.8 vCPU-hours."]}}